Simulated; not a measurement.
{"formula": "CoSn", "space_group": "Pnma", "property": "altermagnetism and spin splitting", "method": {"name": "r²SCAN", "program": "dft", "known_error": "Its classing of a given order agreed with a second analysis for all 137 antiferromagnets in our tests, so it is as sure as the calculated order and structure."}, "notes": ["The values leave out spin–orbit coupling.", "The remaining notes are on the crystal's structure and ground state.", "r²SCAN puts the magnetic metals Cr, Fe and Co too low in energy beside many of their compounds, so one that has been made can seem unstable, most of all where that element is among its competing phases.", "In an intermetallic compound, boride, carbide or silicide of a transition metal, the gap in r²SCAN can be too wide as well as too narrow.", "r²SCAN can choose the wrong magnetic order, or give one to a crystal that really has none."], "caution": "The crystal's structure or ground state is in some doubt; see the notes after the results.", "structure": {"cell": {"a": 5.961, "b": 3.485, "c": 6.53}, "sites": [["Co", "4c", 0.0053, 0.25, 0.2007], ["Sn", "4c", 0.2027, 0.25, 0.5725]], "relaxed_in": "r²SCAN", "starting_structure": "a guess, made by putting other elements into a known structure and scaling its cell"}, "values": {"is_altermagnet": false, "largest_spin_moment_within_a_sphere_μB": 1.31, "best_other_order_less_best_altermagnet_meV_per_magnetic_atom": -98}, "ground_state": {"method": "r²SCAN", "program": "dft", "energy_above_hull_meV_per_atom": 147, "magnetic_order": "antiferromagnetic"}, "notes_on_the_results": {"notes": ["In the calculated order, spins are opposed in all of the Co–Co pairs at 3.05 Å and in all at 3.15 Å. The real crystal's pattern can be another.", "It isn't an altermagnet, since an inversion takes one spin's atoms to the other's, which makes the two spins' bands the same at every k-point. Of the orders that were searched, the best altermagnet lies 98 meV per Co higher. That compares the best order of each sort on the structure and k-points of the search's rougher runs, and so leaves out what each gains by relaxing.", "The remaining notes are on the crystal's structure and ground state.", "Started from a learned potential's guess instead, DFT relaxes the crystal into another form, with space group P6_3/mmc and 17.28 Å³ per atom, which is 61 meV per atom lower.", "Another structure of this formula, one from the Materials Project in space group P6/mmm, lies 82 meV per atom below the crystal."]}}